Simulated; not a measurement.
{"formula": "Co2Ni", "space_group": "C2/m", "property": "magnetic ground state among collinear orders", "method": {"name": "r²SCAN", "program": "dft", "known_error": "On metals of V to Ni other than oxides and halides in our tests, it told rightly whether a magnet has a net moment or is an antiferromagnet in 82 of 96, made strong magnets' net moments 14% too large on average, and gave moments to 13 of 22 that have no magnetic order. Its competing phases and elements may have used any of our builds. Put on one zero, their energies agreed within 0.13 meV per atom in nine of ten, but about one magnetic run in fifty ended in another state."}, "notes": ["The moments are spins alone, and a site's is that within a sphere whose radius is about 0.4 of its atom's shortest bond.", "A label such as Co1 counts that element's sites, in the structure's order.", "Moments that are too large can reverse the polarisation's sign, as they do in iron.", "r²SCAN puts the magnetic metals Cr, Fe and Co too low in energy beside many of their compounds, so one that has been made can seem unstable, most of all where that element is among its competing phases.", "In our tests r²SCAN made most magnetic metals' net moments too large, a few by over half. A weak moment can be several times too large, and even a large one may not be real."], "caution": "Some of these results are doubtful; see the notes after them.", "structure": {"cell": {"a": 9.082, "b": 2.459, "c": 5.883, "beta": 104.46}, "sites": [["Co", "4i", 0.0292, 0, 0.3063], ["Co", "4i", 0.3617, 0, 0.9723], ["Ni", "4i", 0.3062, 0, 0.3603]], "relaxed_in": "r²SCAN", "starting_structure": "a calculated one from the Alexandria database"}, "values": {"magnetic_order": "ferromagnetic", "kind_of_order_is_decided_in_this_method": true, "net_moment_μB_per_formula_unit": 4.33, "magnetisation_T": 1.59, "site_moments_μB": {"Co1": 1.95, "Co2": 1.92, "Ni": 0.81}, "spin_polarisation_at_fermi_level_percent": -69, "list_of_orders": [{"order": "parallel spins", "energy_meV_per_magnetic_atom": 0}, {"order": "spins opposed in none of the Co1–Co2 pairs at 2.45 Å, none of the Co1–Ni pairs at 2.46 Å, none of the Co2–Ni pairs at 2.46 Å and 1/3 of the Co1–Co1 pairs at 2.46 Å (0.5 μB on Ni)", "energy_meV_per_magnetic_atom": 82}, {"order": "spins opposed in none of the Co1–Co2 pairs at 2.45 Å, 1/3 of the Co1–Ni pairs at 2.46 Å, none of the Co2–Ni pairs at 2.46 Å and none of the Co1–Co1 pairs at 2.46 Å (0.3 μB on Ni)", "energy_meV_per_magnetic_atom": 127}, {"order": "spins opposed in all of the Co1–Co2 pairs at 2.45 Å, 1/3 of the Co1–Ni pairs at 2.46 Å, none of the Co2–Ni pairs at 2.46 Å and none of the Co1–Co1 pairs at 2.46 Å", "energy_meV_per_magnetic_atom": 157}]}, "ground_state": {"method": "r²SCAN", "program": "dft", "energy_above_hull_meV_per_atom": 34}, "notes_on_the_results": {"notes": ["By their coarse meshes of k-points, the list's energies can be several meV off.", "The polarisation is averaged over about 0.1 eV, and is negative since it favours the minority spin.", "Another structure of this formula, one from Alexandria in space group Cmcm, lies 19 meV per atom below the crystal.", "This is the lowest state found from 35 collinear starts. The list's distances and energies, per Co or Ni atom, are from rougher runs with fewer k-points, on the structure relaxed from parallel spins. With the two compared states relaxed and with the full k-points, the best other state lies 76 meV per Co or Ni atom higher. The list leaves out further states, from +143 up."]}}